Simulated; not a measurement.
{"formula": "LaAu9In2", "space_group": "R-3m", "property": "electric field gradients and quadrupole couplings", "method": {"name": "r²SCAN", "program": "dft", "known_error": "These runs use's own PAW data, which differ from the ground state's."}, "notes": ["The gradients are for atoms at rest. Vzz is the tensor's principal value of largest size. A coupling is the size of eQVzz/h, for the isotope's tabulated quadrupole moment Q (Stone, IAEA, INDC(NDS)-0833, 2021). A site's number counts its element's sites in the structure's order.", "Spin–orbit coupling is left out, which can move the gradients at and beside Au and In. In our tests it moved some heavy elements' by next to nothing, and Bi's in Bi₂Se₃ by over half."], "caution": "Some of these results are doubtful; see the notes after them.", "structure": {"cell": {"a": 5.64, "c": 26.958}, "sites": [["La", "3a", 0, 0, 0], ["Au", "3b", 0, 0, 0.5], ["Au", "6c", 0, 0, 0.3334], ["Au", "18h", 0.1644, 0.8356, 0.248], ["In", "6c", 0, 0, 0.1451]], "relaxed_in": "r²SCAN", "starting_structure": "a calculated one from the Alexandria database"}, "values": {"sites": {"La": {"Vzz_1e21_V_per_m2": 12.3, "asymmetry": 0.0, "isotope": "139La", "quadrupole_coupling_size_MHz": 61.4, "highest_NQR_line_MHz": 13.2}, "Au1": {"Vzz_1e21_V_per_m2": -25.4, "asymmetry": 0.0, "Vzz_axis": "along c", "isotope": "197Au", "quadrupole_coupling_size_MHz": 336, "highest_NQR_line_MHz": 168}, "Au2": {"Vzz_1e21_V_per_m2": -21.6, "asymmetry": 0.0, "Vzz_axis": "along c", "isotope": "197Au", "quadrupole_coupling_size_MHz": 286, "highest_NQR_line_MHz": 143}, "Au3": {"Vzz_1e21_V_per_m2": -20.3, "asymmetry": 0.71, "Vzz_axis": "at 40° to its shortest bond (to Au)", "isotope": "197Au", "quadrupole_coupling_size_MHz": 268, "highest_NQR_line_MHz": 145}, "In": {"Vzz_1e21_V_per_m2": -1.71, "asymmetry": 0.0, "isotope": "115In", "quadrupole_coupling_size_MHz": 32.0, "highest_NQR_line_MHz": 5.34}}}, "ground_state": {"method": "r²SCAN", "program": "dft", "energy_above_hull_meV_per_atom": 100, "magnetic_order": "none"}, "notes_on_the_results": {"notes": ["By Löwdin's projections in the DFT code, Au1's d orbitals hold 9.72 electrons, and dxy + dx²−y² − (dxz + dyz)/2 − dz² is +0.01, with z along the axis of Vzz; Au2's d orbitals hold 9.68 electrons, and dxy + dx²−y² − (dxz + dyz)/2 − dz² is +0.01, with z along the axis of Vzz; Au3's d orbitals hold 9.72 electrons, and dxy + dx²−y² − (dxz + dyz)/2 − dz² is +0.01, with z along the axis of Vzz. These counts move charge from anions to cations, so they compare only between sites with like neighbours, and to about 0.03 electron. A positive imbalance makes Vzz more positive, but uneven p orbitals, which aren't counted, often outweigh it.", "The gradient at Au1, Au2 and Au3 is less sure than the known error says. Those of linear gold(I) were 11 to 38% too small, and those of square-planar gold(III) up to 1.9 mm/s off, most of all where the measured one is near zero.", "At La and In, a coarser mesh of k-points may change the gradient by up to a quarter, or by 0.04 × 10²¹ V/m² where it is small."]}, "run_times": {"this_property": ["r²SCAN single point with electric field gradients (12 atoms, 864 k-points): 96 s on 4 vCPUs (Intel Xeon).", "r²SCAN single point with electric field gradients on a coarser k-mesh as a check (12 atoms, 392 k-points): 30 s on 4 vCPUs (Intel Xeon).", "r²SCAN single point (12 atoms, 392 k-points): 68 s on 4 vCPUs (Intel Xeon).", "Together these used 13 vCPU-minutes."]}}